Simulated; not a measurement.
{"formula": "Na3SbS4", "space_group": "P-42_1c", "property": "the optical frequencies, with the atoms that move in each", "method": {"name": "lattice dynamics at Γ, starting from the crystal as relaxed in HSE06+D3", "program": "our DFT code", "run_in": "HSE06+D3", "as_run": ["Our DFT code calculated the vibrations at Γ by perturbation theory in HSE06+D3, for the relaxed crystal. The force constants come from a coarser k-mesh than usual, and are corrected by the change that r²SCAN shows between the two."], "in_general": "The harmonic frequencies at the zone centre of the primitive cell are calculated in the ground state's own method and magnetic order, for a metal or an insulator. They leave out the longitudinal shift, anharmonicity and the rest of the zone, so they can't show that a crystal is stable. Against 15 or more crystals' measurements, r²SCAN's and HSE06's highest frequency was typically 2 or 3% off, more if soft. Our DFT code gives the force constants, or VASP the forces on displaced atoms, from which our own scripts take them. The scripts impose the crystal's symmetry and the acoustic sum rule, and find the modes."}, "notes": ["Our DFT code calculated the vibrations at Γ by perturbation theory in HSE06+D3, for the relaxed crystal. The force constants come from a coarser k-mesh than usual, and are corrected by the change that r²SCAN shows between the two."], "values": {"lowest_optical_vibration_at_Γ_in_cm⁻¹": 35, "highest_vibration_at_Γ_without_the_longitudinal_shift_in_cm⁻¹": 412}, "structure": {"cell": {"a": 6.946, "c": 7.077}, "sites": [["Na", "2a", 0, 0, 0], ["Na", "4d", 0, 0.5, 0.0579], ["Sb", "2b", 0, 0, 0.5], ["S", "8e", 0.1769, 0.211, 0.3132]], "relaxed_in": "HSE06+D3", "starting_structure": "a measured one from the Crystallography Open Database"}, "notes_on_the_results": {"notes": ["Optical vibrations at Γ in cm⁻¹, each with the element that has the largest share of its kinetic energy: 35 (×2, 60% Na), 67 (73% Na), 78 (×2, 73% Na), 87 (×2, 50% Sb), 87 (60% Sb), 91 (82% Na), 122 (×2, 58% S), 123 (50% Na), 124 (×2, 60% S), 138 (75% S), 143 (×2, 72% Na), 143 (73% Na), 161 (49% Na), 164 (×2, 56% Na), 168 (98% S), 170 (×2, 49% Na), 173 (64% S), 178 (71% Na), 184 (57% S), 186 (88% S), 197 (86% S), 202 (×2, 89% Na), 204 (66% S), 209 (91% S), 217 (×2, 51% S), 222 (×2, 67% S), 379 (100% S), 385 (100% S), 400 (79% S), 402 (×2, 78% S), 410 (73% S), 412 (×2, 73% S). In a polar crystal these are the transverse frequencies.", "Each element's frequency in cm⁻¹, if one of its atoms moved in every primitive cell, all in step, with the other atoms held, as a root mean square over sites and directions: Na 150, Sb 218 and S 249. The root mean square of all the frequencies at Γ, with the three acoustic ones as zero, is 213 cm⁻¹."]}, "run_times": {"this_calculation": ["Our DFT code, HSE06+D3 DFPT Γ-point phonons with their ground state (16 atoms, 3×3×3 k-mesh): 2.2 min on 32 vCPUs (AMD EPYC).", "Our DFT code, r²SCAN DFPT Γ-point phonons with their ground state, 2 runs (16 atoms): 30 s (3×3×3 k-mesh) and 47 s (48 k-points) on 16 vCPUs.", "Together these used 91 vCPU-minutes."]}}